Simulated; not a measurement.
{"formula": "Hf5ZrZn6", "space_group": "Immm", "property": "orbital make-up of the electronic states", "method": {"name": "r²SCAN, with Löwdin's projections of the states", "program": "our DFT code", "known_error": "In our tests on 61 crystals, our DFT code and VASP agreed within 0.05 eV on a centre and 1 point on a share nine times in ten, but another choice of orbitals often changes a share by 10 to 60% of itself, and typically moves a centre by 0.1 eV, or by 0.3 for an early metal's d and 0.7 for a metal's p."}, "notes": ["Our DFT code projects the states on free atoms' orbitals, made orthogonal by Löwdin's method, and our own script averages over energy, so counts and shares are approximate.", "A shell's centre is the mean energy of the middle 80% of its filled states, over all its element's atoms, and its marks are the means around their 10% and 90% points. Its count includes its share of the bonds, so a formally empty shell has one too.", "In our tests against measurement (in arXiv:1505.05245 and arXiv:2007.11150), r²SCAN put the d states of Zn and Cd 1.6 to 3.2 eV too high.", "Energies are from the Fermi level, and states are counted down to −17 eV. A shell may have gaps between its marks, so its centre is a mean and needn't be a level. Weight in a distant band can pull a mark far out, and the centre too.", "Densities of states are of both spins, and are converged to about 5%, except beside narrow peaks and in dips. Those at the Fermi level are averaged over about 0.1 eV, so beside a steep edge they take in its tail.", "The rest of the states lies in shells that aren't named, such as most elements' outer s, or in no orbital, as between the atoms. Most metals' empty p shells aren't projected on, so their neighbours' counts and shares take in part of that weight.", "These states are calculated without spin–orbit coupling, which would split Hf 5d."], "structure": {"cell": {"a": 4.648, "b": 6.571, "c": 13.944}, "sites": [["Hf", "2a", 0, 0, 0], ["Hf", "4i", 0, 0, 0.3347], ["Hf", "4j", 0.5, 0, 0.1672], ["Zr", "2d", 0.5, 0, 0.5], ["Zn", "4h", 0, 0.2553, 0.5], ["Zn", "8l", 0, 0.2474, 0.1679]], "relaxed_in": "r²SCAN", "starting_structure": "a calculated one from the Alexandria database"}, "values": {"filled_shells": {"Hf 5d": {"electrons_per_atom": 3.6, "centre_eV": -1.97, "lower_mark_eV": -5.5, "upper_mark_eV": -0.4}, "Zr 4d": {"electrons_per_atom": 3.5, "centre_eV": -1.79, "lower_mark_eV": -5.2, "upper_mark_eV": -0.4}, "Zn 3d": {"electrons_per_atom": 9.9, "centre_eV": -7.42, "lower_mark_eV": -7.6, "upper_mark_eV": -7.2}}, "states_at_the_fermi_level_per_eV_per_atom": 0.22, "mean_states_per_eV_per_atom_in_ranges_from_the_fermi_level": {"−1.5 to 0 eV": 0.7, "−0.3 to 0 eV": 0.43, "0 to 0.3 eV": 0.15, "0 to 1.5 eV": 0.59}, "shares_at_the_fermi_level_percent": {"Hf 5d": 67, "Zr 4d": 15, "Zn 3d": 1, "the rest": 17}, "states_at_the_fermi_level_per_eV_per_atom_of_its_element": {"Hf 5d": 0.35, "Zr 4d": 0.38, "Zn 3d": 0.006}}, "ground_state": {"method": "r²SCAN", "program": "our DFT code", "energy_above_hull_meV_per_atom": 17, "magnetic_order": "none"}, "notes_on_the_results": {"notes": ["Within 1.5 eV of the Fermi level the density of states, per eV and atom and averaged over about 0.1 eV, is highest (1.30) at −0.70 eV. It stays above half of that from −0.97 to −0.33 eV. Within 1.5 eV of the Fermi level it is lowest (0.13) at +0.15 eV."]}, "run_times": {"this_property": ["Our DFT code, r²SCAN single point with density of states (12 atoms, 8×8×8 k-mesh, 15×15×15 k-mesh for the density of states): 71 s on 16 vCPUs (AMD EPYC)."]}}